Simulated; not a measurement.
{"formula": "Rb2Y2TiSe6", "space_group": "C2/m", "property": "band gap", "method": {"name": "HSE06, without phonons or spin–orbit coupling, but for the values that name the coupling", "program": "dft", "known_error": "In our tests on 150 semiconductors to which it gave 1 to 4 eV, HSE06 missed the measured gap by 0.3 eV on average, and was up to about 1 eV too narrow in ionic ones."}, "notes": ["The change that spin–orbit coupling makes to the gap is from HSE06 made self-consistent with it.", "In our tests on 16 gaps under 4 eV, HSE06 with the coupling was 0.2 eV narrower than measured on average, and it can be 1 eV narrower in an ionic crystal.", "Coordinates of k are in the reciprocal axes of the conventional cell."], "values": {"band_gap_eV": 1.7, "gap_type": "indirect", "valence_top_at": "Γ", "conduction_bottom_at": "zone-boundary point k = (0, 1, 0)", "least_direct_gap_eV": 1.9, "least_direct_gap_at": "Γ", "band_gap_with_spin_orbit_eV": 1.56, "least_direct_gap_with_spin_orbit_eV": 1.76}, "structure": {"cell": {"a": 6.951, "b": 11.935, "c": 8.392, "beta": 106.99}, "sites": [["Rb", "4g", 0, 0.1737, 0], ["Y", "4h", 0, 0.3328, 0.5], ["Ti", "2c", 0, 0, 0.5], ["Se", "4i", 0.24, 0, 0.3116], ["Se", "8j", 0.2222, 0.1527, 0.6904]], "relaxed_in": "r²SCAN+rVV10", "starting_structure": "a calculated one from the Alexandria database"}, "ground_state": {"method": "r²SCAN+rVV10", "program": "dft", "energy_above_hull_meV_per_atom": 49, "band_gap_eV": 1.07, "magnetic_order": "none"}, "run_times": {"this_property": ["HSE06 single point with band energies, 2 runs (11 atoms): 8 s (12 k-points, bands at 4 k-points) and 52 s (48 k-points, bands at 3 k-points) on 16 vCPUs.", "r²SCAN+SOC single point with band energies (11 atoms, 3×3×3 k-mesh, with a search for the band edges over many further k-points): 12 s on 16 vCPUs (Intel Xeon).", "HSE06+SOC single point (11 atoms, 12 k-points): 1.7 min on 16 vCPUs (Intel Xeon).", "r²SCAN single point, 2 runs (11 atoms): 13 s (30 k-points) and 27 s (135 k-points) on 4 vCPUs (Intel Xeon).", "r²SCAN single point with band energies (11 atoms, 30 k-points, bands at 77 k-points): 13 s on 16 vCPUs (Intel Xeon).", "r²SCAN single point with band energies (11 atoms, 30 k-points, bands at 35 k-points): 30 s on 4 vCPUs (Intel Xeon).", "Together these used 55 vCPU-minutes."]}}